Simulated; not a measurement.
{"formula": "ScHf3Pt4", "space_group": "Pm", "property": "electric field gradients and quadrupole couplings", "method": {"name": "r²SCAN", "program": "dft", "known_error": "These runs use's own PAW data, which differ from the ground state's."}, "notes": ["The gradients are for atoms at rest. Vzz is the tensor's principal value of largest size. A coupling is the size of eQVzz/h, for the isotope's tabulated quadrupole moment Q (Stone, IAEA, INDC(NDS)-0833, 2021). A site's number counts its element's sites in the structure's order.", "Spin–orbit coupling is left out, which can move the gradients at and beside Hf and Pt. In our tests it moved some heavy elements' by next to nothing, and Bi's in Bi₂Se₃ by over half."], "caution": "Some of these results are doubtful; see the notes after them.", "structure": {"cell": {"a": 5.372, "b": 4.377, "c": 6.339, "beta": 90.37}, "sites": [["Sc", "1a", 0, 0, 0], ["Hf", "1a", 0.2114, 0, 0.4992], ["Hf", "1b", 0.497, 0.5, 0.1438], ["Hf", "1b", 0.7138, 0.5, 0.6435], ["Pt", "1a", 0.5154, 0, 0.8659], ["Pt", "1a", 0.6891, 0, 0.3652], ["Pt", "1b", 0.0186, 0.5, 0.2827], ["Pt", "1b", 0.1946, 0.5, 0.7728]], "relaxed_in": "r²SCAN", "starting_structure": "a guess, made by putting other elements into another crystal's structure, and relaxing or resizing it with learned potentials"}, "values": {"sites": {"Sc": {"Vzz_1e21_V_per_m2": 2.22, "asymmetry": 0.9, "isotope": "45Sc", "quadrupole_coupling_size_MHz": 11.8, "highest_NQR_line_MHz": 2.31}, "Hf1": {"Vzz_1e21_V_per_m2": 14.6, "asymmetry": 0.51, "isotope": "177Hf", "quadrupole_coupling_size_MHz": 1190, "highest_NQR_line_MHz": 248}, "Hf2": {"Vzz_1e21_V_per_m2": 13.2, "asymmetry": 0.91, "isotope": "177Hf", "quadrupole_coupling_size_MHz": 1077, "highest_NQR_line_MHz": 210}, "Hf3": {"Vzz_1e21_V_per_m2": -15.4, "asymmetry": 0.86, "isotope": "177Hf", "quadrupole_coupling_size_MHz": 1255, "highest_NQR_line_MHz": 248}, "Pt1": {"Vzz_1e21_V_per_m2": 25.5, "asymmetry": 0.68, "Vzz_axis": "at 88° to its shortest bond (to Sc)"}, "Pt2": {"Vzz_1e21_V_per_m2": 26.8, "asymmetry": 0.32, "Vzz_axis": "at 85° to its shortest bond (to Hf)"}, "Pt3": {"Vzz_1e21_V_per_m2": 26.0, "asymmetry": 0.05, "Vzz_axis": "at 81° to its shortest bond (to Hf)"}, "Pt4": {"Vzz_1e21_V_per_m2": 25.2, "asymmetry": 0.16, "Vzz_axis": "at 86° to its shortest bond (to Hf)"}}}, "ground_state": {"method": "r²SCAN", "program": "dft", "energy_above_hull_meV_per_atom": 19, "magnetic_order": "none"}, "notes_on_the_results": {"notes": ["By Löwdin's projections in the DFT code, Pt1's d orbitals hold 8.93 electrons, and dxy + dx²−y² − (dxz + dyz)/2 − dz² is −0.04, with z along the axis of Vzz; Pt2's d orbitals hold 8.89 electrons, and dxy + dx²−y² − (dxz + dyz)/2 − dz² is −0.06, with z along the axis of Vzz; Pt3's d orbitals hold 8.92 electrons, and dxy + dx²−y² − (dxz + dyz)/2 − dz² is −0.07, with z along the axis of Vzz. These counts move charge from anions to cations, so they compare only between sites with like neighbours, and to about 0.03 electron. A positive imbalance makes Vzz more positive, but uneven p orbitals, which aren't counted, often outweigh it.", "The gradient at Pt1, Pt2, Pt3 and Pt4 is what is left of large parts that cancel.", "At Sc, Hf1, Hf2 and Hf3, a coarser mesh of k-points may change the gradient by up to a quarter, or by 0.04 × 10²¹ V/m² where it is small.", "We haven't compared a gradient at Pt1, Pt2, Pt3 and Pt4 with measurement, so the known error doesn't cover it.", "Where the asymmetry is near 1, Vzz's sign and axis say little."]}, "run_times": {"this_property": ["r²SCAN single point with electric field gradients (8 atoms, 2,574 k-points): 2.6 min on 16 vCPUs (Intel Xeon).", "r²SCAN single point with electric field gradients on a coarser k-mesh as a check (8 atoms, 1,200 k-points): 7.4 min on 4 vCPUs (Intel Xeon).", "r²SCAN single point (8 atoms, 576 k-points): 28 s on 16 vCPUs (AMD EPYC).", "Together these used 80 vCPU-minutes."]}}